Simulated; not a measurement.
{"formula": "MnSbO", "space_group": "P4/nmm", "property": "plasma frequency and Fermi velocity", "method": {"name": "r²SCAN+rVV10", "program": "The DFT code and BoltzTraP2 26.3.1", "known_error": "In our tests on 28 metals, its plasma frequencies missed the measured ones by 13% in the median and were mostly too high, most of all in the magnets Fe and FeSn, at 1.7 and 2.6 times the measured."}, "notes": ["BoltzTraP2 interpolated the bands from 2800 irreducible k-points. The sums over the Fermi surface are at 300 K, without spin–orbit coupling. The plasma frequency is Drude's, unscreened. All electrons are taken to have one mean free path λ, which isn't calculated. Correlations that make electrons heavier are left out.", "These are the figures of the magnetic order that is given, and can change much with that order.", "The remaining notes are on the crystal's structure and ground state.", "Without a U, r²SCAN+rVV10 can turn an insulating oxide or halide with moments into a metal.", "r²SCAN+rVV10 can give a metal moments that are too large, or that the real one lacks, and can choose the wrong order.", "r²SCAN's large moments on Mn made several metals' volumes over 5% too large in our tests."], "caution": "Some of these results are doubtful; see the notes after them.", "structure": {"origin_choice": 2, "cell": {"a": 3.969, "c": 7.384}, "sites": [["Mn", "2c", 0.25, 0.25, 0.0497], ["Sb", "2c", 0.25, 0.25, 0.4343], ["O", "2a", 0.75, 0.25, 0]], "relaxed_in": "r²SCAN+rVV10", "starting_structure": "a calculated one, made by putting other elements into a structure from the Materials Project or the Crystallography Open Database and relaxing it with the learned potential PET-OMat"}, "values": {"plasma_frequency_eV": 4.72, "rms_fermi_velocity_1e5_m_per_s": 7.7, "resistivity_times_mean_free_path_1e-16_ohm_m2": 18.9, "lowest_plasma_frequency_eV": 0.2, "highest_plasma_frequency_eV": 5.78, "resistivity_times_mean_free_path_along_best_axis_1e-16_ohm_m2": 12.6, "resistivity_times_mean_free_path_along_worst_axis_1e-16_ohm_m2": null}, "ground_state": {"method": "r²SCAN+rVV10", "program": "dft", "energy_above_hull_meV_per_atom": 142, "magnetic_order": "antiferromagnetic"}, "notes_on_the_results": {"notes": ["The plasma frequency is 5.78 eV in the ab plane and 0.20 along c, with a root mean square of 4.72. On their own k-mesh, these sums have 0.28 states per eV and atom at the Fermi level.", "The resistivity times λ is 12.6 × 10⁻¹⁶ Ω m² in the ab plane and 6300 along c, with a harmonic mean of 18.9. A product of over 999 isn't given as a value, since it is only rough, and the k-mesh's noise can make it far too low.", "A plasma frequency under 0.2 eV may be mostly the k-mesh's noise.", "The remaining notes are on the crystal's structure and ground state.", "The crystal's relaxation moved far from the starting structure.", "The crystal's relaxation began in space group Pmn2_1 with 6 atoms in the primitive cell, and ended within 0.03 Å of the higher symmetry of space group P4/nmm.", "The crystal's strongest bonds, judged by their lengths, formed layers before its relaxation, and now form a three-dimensional network."]}, "run_times": {"this_property": ["r²SCAN+rVV10 single point with band energies, 13 runs (12 atoms, 420 k-points, spin-polarised): from 34 s (bands at 75 k-points) to 3.0 min (bands at 554 k-points) on 16 vCPUs, summing to 18 min.", "BoltzTraP2, band interpolation and Boltzmann transport, 5 runs (12 atoms, 10 bands): from 6 s (75 irreducible k-points) to 49 s (2,800 irreducible k-points) on 4 vCPUs (AMD EPYC), summing to 76 s.", "Together these used 5.0 vCPU-hours."]}}